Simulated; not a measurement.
{"formula": "Sc2O2(SeO3)", "space_group": "P2_1/c", "property": "vacancy", "of": {"defect": "Sc vacancy", "charge": 0}, "method": {"name": "r²SCAN supercell, relaxed in a fixed cell", "program": "dft", "known_error": "In 25 pure metals the vacancy's energy was 0.3 eV from the measured one on average and up to 1.1 eV off, and five vacancies other than O's in compounds with a gap were 0.2 to 1.1 eV too low; no alloy or metallic compound was checked, and of magnetic compounds only two oxides, whose O vacancies were 0.3 and 0.9 eV too high."}, "notes": ["Only the neutral defect was calculated, though in a crystal with a gap a charged one may cost less.", "An element's sites are numbered in the order in which the structure lists them.", "The remaining notes are on the crystal's structure and ground state.", "The gap in r²SCAN is typically 20 to 30% too narrow, by our tests."], "structure": {"cell": {"a": 7.9, "b": 5.277, "c": 11.22, "beta": 113.14}, "sites": [["Sc", "4e", 0.0191, 0.0453, 0.1503], ["Sc", "4e", 0.1984, 0.0199, 0.4989], ["Se", "4e", 0.4047, 0.109, 0.8346], ["O", "4e", 0.0365, 0.7498, 0.5323], ["O", "4e", 0.1118, 0.6386, 0.8209], ["O", "4e", 0.2584, 0.1394, 0.9145], ["O", "4e", 0.2672, 0.2341, 0.6867], ["O", "4e", 0.4531, 0.6473, 0.1008]], "relaxed_in": "r²SCAN", "starting_structure": "a calculated one from the Materials Cloud three-dimensional crystals database, as copied in the data set Massive Atomic Diversity"}, "values": {"formation_energy_with_its_atom_put_in_its_element_eV": null, "element_as": null, "change_of_net_moment_muB": null}, "ground_state": {"method": "r²SCAN", "program": "dft", "energy_above_hull_meV_per_atom": 0, "magnetic_order": "none"}, "notes_on_the_results": {"notes": ["Its energy isn't settled. With the atom put back, the supercell doesn't return to the crystal's state, but stays 1.42 eV above it. In a supercell of 128 atoms that repeats every 11.2 Å, the calculation gave 13.40 eV for the vacancy on Sc2, against hcp Sc (space group P6_3/mmc, ferromagnetic in r²SCAN, unlike the real metal; the moments lower that metal by about 40 meV per Sc atom). Relaxed again without the vacancy, the supercell stays 1.42 eV above the undistorted crystal, so the vacancy is set against the undistorted one, with only 0.05 eV taken off for that. The cell's net moment changed by 1.00 μB. A lone vacancy's energy in this crystal may be very different, so nothing here counts as a value. A learned potential (PET-OMat) gave DFT its first guess. Eight further starting structures for DFT, on one of the sites, had a new bond between two of the vacancy's anions, or one anion moved into the empty site. Those gave no clearly lower form."]}, "run_times": {"this_property": ["The learned potential PET-OMat, relaxations of a supercell with a vacancy (127 atoms, 2 defect positions): 3.0 min on 16 vCPUs (AMD EPYC).", "r²SCAN relaxation in a fixed cell, 23 runs (4 k-points): from 56 s (127 atoms, 11 steps) to 5.2 min (127 atoms, spin-polarised, 12 steps) on 16 vCPUs, summing to 54 min.", "r²SCAN single point, 25 runs: from 7 s (32 atoms, 48 k-points) to 3.4 min (127 atoms, 12 k-points, spin-polarised) on 16 vCPUs, summing to 34 min.", "r²SCAN single point (32 atoms, 16 k-points): 21 s on 4 vCPUs (Intel Xeon).", "Together these used 24 vCPU-hours.", "Its runs, timed or not, include those on the perfect crystal, but not any shared ones behind its element's energy."]}}